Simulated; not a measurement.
{"formula": "CoPa4O10", "space_group": "I4/m", "property": "magnetic ground state among collinear orders", "method": {"name": "r²SCAN+U (U = 2.3 eV on Co)", "program": "dft", "known_error": "On oxides and halides with a U in our tests, it told rightly whether a magnet has a net moment or is an antiferromagnet in 158 of 184, missed measured ordered moments by 0.3 μB on average, and gave an order to 10 of 11 that really have none."}, "notes": ["The moments are spins alone, and a site's is that within a sphere whose radius is about 0.4 of its atom's shortest bond.", "A label such as O2 counts that element's sites, in the structure's order.", "The values with spin–orbit coupling rest on a further run, with no atom moved and the spins started along c. All the others leave it out.", "Few compounds of Pa have been made, so a missing competing phase is likelier than usual.", "A partly filled 5f shell has several states in r²SCAN, and a calculation can end in one that is up to 0.1 eV per atom above the lowest, with another gap and another ranking of the magnetic orders.", "The moments on protactinium are the spins alone, without the orbital moment, which opposes the spin and is usually as large or larger. The real moments on protactinium, and their order, may be quite different, or they may vanish."], "caution": "Some of these results are doubtful; see the notes after them.", "structure": {"cell": {"a": 8.483, "c": 5.356}, "sites": [["Co", "2a", 0, 0, 0], ["Pa", "8h", 0.2044, 0.3978, 0], ["O", "4d", 0, 0.5, 0.25], ["O", "16i", 0.1003, 0.202, 0.2522]], "relaxed_in": "r²SCAN+U (U = 2.3 eV on Co)", "starting_structure": "a calculated one from the Alexandria database"}, "values": {"magnetic_order": "ferrimagnetic", "kind_of_order_is_decided_in_this_method": false, "net_moment_μB_per_formula_unit": 1.0, "magnetisation_T": 0.06, "site_moments_μB": {"Co": 2.68, "Pa": -0.37, "O2": 0.03}, "spin_polarisation_at_fermi_level_percent": -99, "whole_band_gap_of_the_insulating_spin_eV": 3.73, "with_spin_orbit": {"sizes_of_spin_moments_μB": {"Co": 2.68, "Pa": 0.26}, "net_spin_moment_μB_per_formula_unit": 1.51}, "without_it_on_the_same_k_points": {"sizes_of_spin_moments_μB": {"Co": 2.68, "Pa": 0.37}, "net_spin_moment_μB_per_formula_unit": 1.0}, "list_of_orders": [{"order": "the ground state's order (spins opposed in none of the Pa–Pa pairs at 3.75 Å, all of the Co–Pa pairs at 3.77 Å, none of the Pa–Pa pairs at 3.88 Å and none of the Co–Co pairs at 5.36 Å)", "energy_meV_per_magnetic_atom": -8.6}, {"order": "spins opposed in none of the Pa–Pa pairs at 3.75 Å, half of the Co–Pa pairs at 3.77 Å, none of the Pa–Pa pairs at 3.88 Å and all of the Co–Co pairs at 5.36 Å", "energy_meV_per_magnetic_atom": -4.4}, {"order": "parallel spins", "energy_meV_per_magnetic_atom": 0}]}, "ground_state": {"method": "r²SCAN+U", "program": "dft", "energy_above_hull_meV_per_atom": 90}, "notes_on_the_results": {"notes": ["By their coarse meshes of k-points, the list's energies can be several meV off.", "The polarisation is averaged over about 0.1 eV, and is negative since it favours the minority spin.", "The lowest calculated mixture of competing phases rests on the fitted energy of Co, with which that metal's compounds are usually off by 0.1 eV for each of its atoms, and seldom by over 0.3. Alloys and other metal-rich compounds of Co are left out in r²SCAN+U, and one of them might lower the mixture.", "The magnetic order is undecided, since the lowest states are too close to rank with confidence. One of them has a net moment of 2.0 μB per formula unit, and the values are for another. Spins are parallel out to 3.75 Å, and opposed in all of the Co–Pa pairs at 3.77 Å and in all at 3.79 Å.", "This is the lowest state found from 11 collinear starts. The list's distances and energies, per Co or Pa atom, are from rougher runs with fewer k-points, on the structure relaxed from parallel spins. With the two compared states relaxed and with the full k-points, this state lies 9.2 meV per Co or Pa atom below parallel spins. The list leaves out further states, from +4.7 up.", "The Co ions lie on a symmetry axis and, by a rough count from the net moment, may have their d level partly filled. Uniform strains that split it led to no clearly lower state, but no run started from a Jahn–Teller distortion that alternates from ion to ion. So r²SCAN+U could have missed a gap that needs such a distortion, or an order of the orbitals or charges.", "The electrons with a U may settle in several states, and this is the lowest that a search found in this cell. A run that starts from free atoms' orbitals, with high parallel spins, ends instead in another metallic state. That lies 3 meV per atom above the lowest state that a search of the orbitals finds, with both on a starting guess that a learned potential had relaxed and DFT hadn't.", "The ground state's Fermi level lies about 0.4 eV above a gap of about 3.2 eV, with 2 electrons between them for every 15 atoms. It is a half-metal, with its gap in the majority spin. r²SCAN puts the filled 5f levels of protactinium too high and the empty ones too low, which can close a gap, and then makes its magnetic order and spin polarisation unreliable.", "The crystal comes out as a metal with its U, which suits insulators: a U favours moments, and an order of charges or orbitals that would open a gap can be missed.", "Spin–orbit coupling takes the ground state's density of states at the Fermi level from 0.45 to 0.65 per eV per atom. So large a change may come from a sharp peak, and is then unreliable."]}}